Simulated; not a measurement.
{"formula": "La3MgAlS7", "space_group": "P6_3", "property": "point defect", "of": {"defect": "Al on Mg's site"}, "method": {"name": "HSE06 supercell at one k-point, with the atoms held where r²SCAN left them after a search in PBEsol, and corrected for its size", "program": "VASP 6.6.1, with our DFT code for the band gap and the permittivities, and pydefect 0.10.1 for the correction"}, "notes": ["Charges from +1 to −1 were calculated, in a supercell of 48 atoms whose images lie 10.3 Å apart. There, at one mean-value k-point, away from Γ, VASP relaxed twelve defect structures with PBEsol, and then, with r²SCAN, the best at each charge that the defect held. A relaxation stops, often at its first step in the second functional, once it is predicted to gain under 4 meV more in the first or 8 meV in the second, and that gain is counted. One that runs out of steps may have up to 50 meV left. The size correction (after Kumagai and Oba) uses a static permittivity of 15.4 to 20.0 by axis.", "Only the nearest neighbours are listed, so longer bonds may be left out.", "The remaining notes are on the crystal's structure and ground state.", "The gap in r²SCAN is typically 20 to 30% too narrow, by our tests."], "caution": "Some of these results are doubtful; see the notes after them.", "values": {"host_band_gap_eV": 3.37, "stable_charges": null, "transition_levels": [{"charges": "+1/-1", "above_valence_band_eV": null, "below_conduction_band_eV": null}]}, "structure": {"cell": {"a": 10.251, "c": 6.116}, "sites": [["La", "6c", 0.1396, 0.376, 0], ["Mg", "2a", 0, 0, 0.2909], ["Al", "2b", "1/3", "2/3", 0.4201], ["S", "2b", "1/3", "2/3", 0.7834], ["S", "6c", 0.0886, 0.234, 0.5473], ["S", "6c", 0.1031, 0.5833, 0.2743]], "relaxed_in": "r²SCAN", "starting_structure": "a calculated one from the Materials Project"}, "ground_state": {"method": "r²SCAN", "program": "our DFT code", "energy_above_hull_meV_per_atom": 0, "magnetic_order": "none"}, "notes_on_the_results": {"notes": ["VASP then ran HSE06 on two of the defect's structures and on the perfect cell, with the atoms held. Those are the states that were stable in r²SCAN or might become so, and the hybrid hasn't tested any other charge. The valence-band top is the perfect cell's highest level, moved by r²SCAN's step from its k-point to the true top, and the gap of 3.4 eV is HSE06's by our DFT code.", "The study in r²SCAN has these doubts. At a charge of −1, but for the move of the conduction-band bottom to HSE06's, electrons are bound hardly more deeply than in the perfect crystal, if at all, and may lie on the host. So that charge isn't counted. Whether a charge more negative than +1 is stable isn't known, since that turns on an energy that this method can't give. The hybrid ran only on its structures, so a level beside a charge of −1 isn't settled here either.", "As the Fermi level rises through the gap, the defect's charge seems to go from +1 to −1. (+1/−1) isn't settled, and came out 3.27 eV above the valence-band top and 0.10 eV below the conduction-band bottom. It takes more than one electron at once, but there the charge 0 lies 0.05 eV higher by a hydrogen-like estimate, so near that a negative U isn't shown.", "Counting from the valence-band top, the study from r²SCAN's energies, in the same gap, has (+1/−1) at 3.27 eV. Not all of that study's levels are settled.", "At a charge of +1, it has 6 S at 2.43 to 2.51 Å and 2 Mg at 3.06 to 3.09 Å, where Mg had 6 S at 2.57 to 2.62 Å and 2 Mg at 3.06 Å. At a charge of −1, it has 6 S at 2.45 to 2.92 Å and 2 Mg at 3.04 to 3.09 Å, where Mg had 6 S at 2.57 to 2.62 Å and 2 Mg at 3.06 Å.", "Much of the conduction-band bottom lies on La, whose 4f levels r²SCAN misplaces, so the defect's levels are less sure than usual.", "HSE06 often makes so wide a gap too narrow, by a few tenths of an eV or, in the widest, by over 2 eV, so levels may lie further from one edge or both than is given, and one just inside the true gap may be missed."], "on_the_method": {"known_error": "This sort of defect wasn't checked systematically, but donors' levels deeper than 0.1 eV were 0.3 eV from measured ones on average, and anion vacancies' 0.5 eV."}}, "run_times": {"this_property": ["Our DFT code, r²SCAN single point (24 atoms, 36 k-points): 25 s on 4 vCPUs (Intel Xeon).", "Our DFT code, HSE06 single point with band energies (24 atoms, 36 k-points, bands at 1 k-point): 2.5 min on 32 vCPUs (Intel Xeon).", "Our DFT code, r²SCAN single point with band energies (24 atoms, 45 k-points, bands at 4 k-points): 27 s on 4 vCPUs (Intel Xeon).", "Our DFT code, r²SCAN DFPT Γ-point phonons, permittivity and Born charges with their ground state (24 atoms, 36 k-points, further k-points of its own for the field's response): 2.2 min on 16 vCPUs (AMD EPYC).", "pydefect, finite-size charge corrections, 15 runs: 1 to 3 s each on 4 vCPUs (AMD EPYC), summing to 32 s.", "Its runs, timed or not, include those on the perfect crystal, and the semilocal search for the defect's structures."]}}